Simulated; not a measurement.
{"formula": "CaLa5Au6", "space_group": "Immm", "property": "Mössbauer parameters", "of": {"nucleus": "197Au"}, "method": {"name": "r²SCAN", "program": "dft", "known_error": "Those of linear gold(I) were 11 to 38% too small, and those of square-planar gold(III) up to 1.9 mm/s off, most of all where the measured one is near zero."}, "notes": ["Spin–orbit coupling is left out, which can move the gradients at and beside Au. In our tests it moved some heavy elements' by next to nothing, and Bi's in Bi₂Se₃ by over half.", "Where the asymmetry is near 1, the signs and Vzz's axis say little.", "The line was fitted to shifts from −1.47 to +2.45 mm/s, so one outside that range may be further off."], "values": {"sites": {"Au1": {"isomer_shift_mm_per_s": null, "quadrupole_splitting_mm_per_s": 0.29, "Vzz_1e21_V_per_m2": 2.47, "asymmetry": 0.85, "Vzz_axis": "along c"}, "Au2": {"isomer_shift_mm_per_s": null, "quadrupole_splitting_mm_per_s": -0.42, "Vzz_1e21_V_per_m2": -3.83, "asymmetry": 0.44, "Vzz_axis": "along its bonds to Ca and La"}}}, "structure": {"cell": {"a": 5.315, "b": 7.483, "c": 15.924}, "sites": [["Ca", "2a", 0, 0, 0], ["La", "2d", 0.5, 0, 0.5], ["La", "4i", 0, 0, 0.331], ["La", "4j", 0.5, 0, 0.1599], ["Au", "4h", 0, 0.2414, 0.5], ["Au", "8l", 0, 0.2537, 0.1679]], "relaxed_in": "r²SCAN", "starting_structure": "a calculated one from the Alexandria database"}, "ground_state": {"method": "r²SCAN", "program": "dft", "energy_above_hull_meV_per_atom": 50, "magnetic_order": "none"}, "notes_on_the_results": {"notes": ["The parameters are for atoms at rest. Velocities are for the γ ray of 77.3 keV. The splitting has the sign of eQVzz, for the ground level's tabulated quadrupole moment Q of +547 mb (Stone, IAEA, INDC(NDS)-0833, 2021). A site's number counts its element's sites in the structure's order.", "At Au1 the isomer shift comes out as +6.84 mm/s.", "At Au2 the isomer shift comes out as +6.68 mm/s.", "By Löwdin's projections in the DFT code, Au1's d orbitals hold 9.61 electrons, and dxy + dx²−y² − (dxz + dyz)/2 − dz² is +0.02, with z along the axis of Vzz; Au2's d orbitals hold 9.61 electrons, and dxy + dx²−y² − (dxz + dyz)/2 − dz² is −0.02, with z along the axis of Vzz. These counts move charge from anions to cations, so they compare only between sites with like neighbours, and to about 0.03 electron. A positive imbalance makes Vzz more positive, but uneven p orbitals, which aren't counted, often outweigh it.", "The isomer shift is against a source in Pt, from the density at the nucleus by a straight line that is fitted to the measured shifts of 12 sites. It misses those by nearly a fifth of their range, so the shift isn't given as a value."]}, "run_times": {"this_property": ["r²SCAN single point with electric field gradients (12 atoms, 576 k-points): 3.0 min on 4 vCPUs (Intel Xeon).", "r²SCAN single point with electric field gradients on a coarser k-mesh as a check (12 atoms, 320 k-points): 2.3 min on 4 vCPUs (Intel Xeon).", "r²SCAN single point (12 atoms, 320 k-points): 27 s on 16 vCPUs (AMD EPYC).", "Together these used 28 vCPU-minutes."]}}